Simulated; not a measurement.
{"formula": "Rb2AgPbF6", "space_group": "Fm-3m", "property": "Bader charges", "method": {"name": "r²SCAN, with Bader's analysis of the density", "program": "our DFT code", "known_error": "In our tests on over 100 crystals, our DFT code's and VASP's mean charges of an element differed by 0.01 e in the median, and by about 0.3 e at most, in perchlorates, where our DFT code's match a calculation with all the electrons."}, "notes": ["A Bader charge is not an oxidation state: in a salt it's usually smaller, and in an alloy it also counts how the atoms share the space.", "Our own script averages the atoms' charges, and gives any maximum of the density on a bond between two like atoms of a non-metal or metalloid to those atoms.", "Electrons between the atoms, as in an electride, count as an atom's unless the density has a maximum there.", "The values leave out spin–orbit coupling."], "caution": "The crystal's structure or ground state is in some doubt; see the notes after the results.", "values": {"mean_charges_e": {"Rb": 0.92, "Ag": 1.01, "Pb": 1.77, "F": -0.77}, "mean_basin_volumes_Å3": {"Rb": 27.6, "Ag": 16.2, "Pb": 18.1, "F": 16.6}}, "structure": {"cell": {"a": 9.11}, "sites": [["Rb", "8c", 0.25, 0.25, 0.25], ["Ag", "4a", 0, 0, 0], ["Pb", "4b", 0.5, 0.5, 0.5], ["F", "24e", 0.2489, 0, 0]], "relaxed_in": "r²SCAN", "starting_structure": "a calculated one from the Open Quantum Materials Database"}, "ground_state": {"method": "r²SCAN", "program": "our DFT code", "energy_above_hull_meV_per_atom": 31, "magnetic_order": "none"}, "notes_on_the_results": {"notes": ["The remaining notes are on the crystal's structure and ground state.", "In our runs, under 1% of the halogen-rich crystals that began from a measured structure were metals without moments. So the real crystal may distort, split its valences or take moments, and have a gap, though HSE06 seldom opened one in such a metal's own structure."]}, "run_times": {"this_property": ["Our DFT code, r²SCAN single point with Bader charges (10 atoms, 8×8×8 k-mesh): 8 s on 4 vCPUs (AMD EPYC)."]}}